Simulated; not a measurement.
{"formula": "PbTcCl6", "space_group": "C2/m", "property": "altermagnetism and spin splitting", "method": {"name": "r²SCAN+rVV10", "program": "dft", "known_error": "Its classing of a given order agreed with a second analysis for all 137 antiferromagnets in our tests, so it is as sure as the calculated order and structure."}, "notes": ["The values leave out spin–orbit coupling.", "The remaining notes are on the crystal's structure and ground state.", "Without a U, the gap in r²SCAN+rVV10 of a compound with moments on an open d shell can be several times too narrow.", "r²SCAN+rVV10 can choose the wrong magnetic order, or give one to a crystal that really has none."], "values": {"is_altermagnet": false, "largest_spin_moment_within_a_sphere_μB": 2.0}, "structure": {"cell": {"a": 7.887, "b": 9.045, "c": 7.314, "beta": 120.19}, "sites": [["Pb", "2a", 0, 0, 0], ["Tc", "2c", 0, 0, 0.5], ["Cl", "4i", 0.2775, 0, 0.4608], ["Cl", "8j", 0.1389, 0.182, 0.7675]], "relaxed_in": "r²SCAN+rVV10", "starting_structure": "a calculated one from the Alexandria database"}, "ground_state": {"method": "r²SCAN+rVV10", "program": "dft", "energy_above_hull_meV_per_atom": 46, "magnetic_order": "antiferromagnetic"}, "notes_on_the_results": {"notes": ["In the calculated order, spins are opposed in all of the Tc–Tc pairs at 6.00 Å and in all at 7.31 Å. The real crystal's pattern can be another.", "It isn't an altermagnet, since a translation takes one spin's atoms to the other's, which makes the two spins' bands the same at every k-point. None of the orders that were searched is one."]}}